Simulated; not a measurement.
{"formula": "BaLa2Ta2N6", "space_group": "I4/mmm", "property": "plasma frequency and Fermi velocity", "method": {"name": "r²SCAN", "program": "The DFT code and BoltzTraP2 26.3.1", "known_error": "In our tests on 28 metals, its plasma frequencies missed the measured ones by 13% in the median and were mostly too high, most of all in the magnets Fe and FeSn, at 1.7 and 2.6 times the measured."}, "notes": ["BoltzTraP2 interpolated the bands from 302 irreducible k-points. The sums over the Fermi surface are at 300 K, without spin–orbit coupling. The plasma frequency is Drude's, unscreened. All electrons are taken to have one mean free path λ, which isn't calculated. Correlations that make electrons heavier are left out."], "caution": "Some of these results are doubtful; see the notes after them.", "structure": {"cell": {"a": 4.103, "c": 21.107}, "sites": [["Ba", "2a", 0, 0, 0], ["La", "4e", 0, 0, 0.1812], ["Ta", "4e", 0, 0, 0.3895], ["N", "4e", 0, 0, 0.2997], ["N", "8g", 0, 0.5, 0.0963]], "relaxed_in": "r²SCAN", "starting_structure": "a calculated one, made by putting other elements into a structure from the Materials Project or the Crystallography Open Database and relaxing it with the learned potential PET-OMat"}, "values": {"plasma_frequency_eV": 0.27, "rms_fermi_velocity_1e5_m_per_s": 1.3, "resistivity_times_mean_free_path_1e-16_ohm_m2": 985, "lowest_plasma_frequency_eV": 0.02, "highest_plasma_frequency_eV": 0.33, "resistivity_times_mean_free_path_along_best_axis_1e-16_ohm_m2": 658, "resistivity_times_mean_free_path_along_worst_axis_1e-16_ohm_m2": null}, "ground_state": {"method": "r²SCAN", "program": "dft", "energy_above_hull_meV_per_atom": 25, "magnetic_order": "none"}, "notes_on_the_results": {"notes": ["The plasma frequency is 0.33 eV in the ab plane and 0.02 along c, with a root mean square of 0.27. On their own k-mesh, these sums have 0.026 states per eV and atom at the Fermi level.", "The resistivity times λ is 658 × 10⁻¹⁶ Ω m² in the ab plane and over 100000 along c, with a harmonic mean of 985. A product of over 999 isn't given as a value, since it is only rough, and the k-mesh's noise can make it far too low.", "A plasma frequency under 0.2 eV may be mostly the k-mesh's noise.", "In this method it has few carriers, whose number rests on a slight overlap of the bands, so these figures are only rough.", "The remaining notes are on the crystal's structure and ground state.", "The ground state's bands, in r²SCAN, touch or overlap only slightly, and that functional can close a real gap."]}, "run_times": {"this_property": ["r²SCAN single point with band energies (11 atoms, 256 k-points, bands at 60 k-points): 19 s on 4 vCPUs (AMD EPYC).", "r²SCAN single point with band energies, 4 runs (11 atoms, 256 k-points): from 9 s (bands at 119 k-points) to 15 s (bands at 302 k-points) on 16 vCPUs (AMD EPYC), summing to 50 s.", "BoltzTraP2, band interpolation and Boltzmann transport, 3 runs (11 atoms, 4 bands): from 2 s (60 irreducible k-points) to 3 s (302 irreducible k-points) on 4 vCPUs (AMD EPYC), summing to 7 s.", "Together these used 15 vCPU-minutes."]}}